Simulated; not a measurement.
{"formula": "Ag2HgSnTe2S2", "space_group": "Fmm2", "property": "Seebeck coefficient against doping and temperature", "of": {"carriers": "holes"}, "method": {"name": "Boltzmann equation at a constant relaxation time, on r²SCAN's bands with spin–orbit coupling and without rVV10", "program": "The DFT code and BoltzTraP2 26.3.1", "known_error": "In our tests on six undoped semimetals at 300 K, it had the wrong sign in four, and missed the measured coefficients by 9 to 177 μV/K. In later tests with the DFT code on ScAs and WSi₂, whose bands overlap by over 1 eV, it had the right signs, and missed their small coefficients by up to 7 μV/K. In our tests on 18 doped crystals with gaps under 1 eV in r²SCAN, it missed 76 measured coefficients by 24 μV/K in the median, and nine in ten by under 100."}, "notes": ["BoltzTraP2 interpolated the bands from 424 k-points that symmetry leaves distinct, and misses further points near the edges by about 2 meV.", "Each mass is that of one parabolic band with as many holes and the same conductivity or Seebeck coefficient. Those are of the holes alone, and count the undoped crystal's own among them.", "While one sign of carrier conducts, the coefficient depends on how the relaxation time changes with energy, and not on its length. The second set of values has scattering in proportion to the density of states, which in doped crystals missed measurements by more, nearly always falling short, and sometimes had the wrong sign. Among undoped semimetals it had the measured sign in CoSi, NbP, NbAs, TaAs and ScAs, but on r²SCAN's bands not in Fe₂VAl.", "The highest power factor is sought among the dopings of 10¹⁷ to 10²¹ per cm³ that give the coefficient the carriers' own sign, and leave the Fermi level within 0.5 eV of the overlap.", "Doping only moves the Fermi level in the static crystal's bands, which is crude at 10²¹ per cm³. Phonon drag and polarons are left out, and whether the crystal can be so doped or so heated isn't calculated.", "The remaining notes are on the crystal's structure and ground state.", "r²SCAN+rVV10 puts Cu's and Ag's filled d levels too high, so such a compound's gap is typically 0.6 to 1.1 eV too narrow, and can close."], "caution": "Some of these results are doubtful; see the notes after them.", "values": {"net_doping_per_cm3": [1e+18, 1e+19, 1e+20, 1e+21], "seebeck_coefficient_microvolt_per_K": {"300 K": [16, 135, 185, 56], "600 K": [-7, 36, 207, 94], "900 K": [-20, -2, 138, 118]}, "seebeck_coefficient_with_scattering_by_density_of_states_microvolt_per_K": {"300 K": [-63, -94, -90, 57], "600 K": [-33, -43, -92, 50], "900 K": [-29, -32, -58, 12]}, "seebeck_coefficient_by_axis_microvolt_per_K": {"a": {"300 K": [102, 211, 195, 57], "600 K": [104, 154, 245, 96], "900 K": [93, 114, 218, 120]}, "b": {"300 K": [-78, -26, 108, 37], "600 K": [-121, -114, 10, 65], "900 K": [-144, -143, -103, 86]}, "c": {"300 K": [-80, -8, 150, 53], "600 K": [-114, -101, 74, 87], "900 K": [-130, -127, -51, 103]}}, "conductivity_over_relaxation_time_1e18_per_ohm_m_s": {"300 K": [1.0, 1.1, 5.0, 39], "600 K": [2.9, 2.8, 5.1, 36], "900 K": [5.8, 5.7, 6.6, 34]}, "conductivity_over_relaxation_time_by_axis_1e18_per_ohm_m_s": {"a": {"300 K": [1.6, 2.3, 13, 100], "600 K": [4.3, 4.7, 12, 98], "900 K": [8.8, 9.0, 14, 92]}, "b": {"300 K": [0.81, 0.63, 1.2, 4.3], "600 K": [2.3, 2.0, 1.4, 4.0], "900 K": [4.4, 4.1, 2.7, 3.9]}, "c": {"300 K": [0.66, 0.51, 1.2, 7.3], "600 K": [2.1, 1.8, 1.5, 7.0], "900 K": [4.1, 3.9, 2.7, 6.6]}}, "undoped_seebeck_coefficient_microvolt_per_K": {"300 K": 0, "600 K": -12, "900 K": -22}, "undoped_seebeck_coefficient_with_scattering_by_density_of_states_microvolt_per_K": {"300 K": -58, "600 K": -32, "900 K": -29}, "undoped_seebeck_coefficient_by_axis_microvolt_per_K": {"a": {"300 K": 81, "600 K": 98, "900 K": 90}, "b": {"300 K": -81, "600 K": -121, "900 K": -144}, "c": {"300 K": -85, "600 K": -115, "900 K": -131}}, "undoped_conductivity_over_relaxation_time_1e18_per_ohm_m_s": {"300 K": 1.0, "600 K": 2.9, "900 K": 5.8}, "undoped_conductivity_over_relaxation_time_by_axis_1e18_per_ohm_m_s": {"a": {"300 K": 1.6, "600 K": 4.3, "900 K": 8.8}, "b": {"300 K": 0.85, "600 K": 2.3, "900 K": 4.4}, "c": {"300 K": 0.7, "600 K": 2.1, "900 K": 4.1}}, "undoped_carriers_of_each_sign_per_cm3": {"300 K": 3.8e+18, "600 K": 1.5e+19, "900 K": 3.9e+19}, "fermi_level_below_the_valence_band_top_eV": {"300 K": [-0.04, -0.01, 0.05, 0.18], "600 K": [-0.11, -0.09, 0.0, 0.18], "900 K": [-0.15, -0.14, -0.06, 0.16]}, "conductivity_mass_in_electron_masses": {"300 K": [0.49, 0.5, 0.57, 0.73], "600 K": [0.64, 0.65, 0.66, 0.77], "900 K": [0.73, 0.73, 0.74, 0.83]}, "seebeck_mass_in_electron_masses": {"300 K": [1.5, 1.6, 1.9, 1.9], "600 K": [1.9, 1.9, 1.9, 1.7], "900 K": [1.8, 1.8, 1.8, 1.5]}, "highest_power_factor_over_relaxation_time_1e10_W_per_m_K2_s": {"300 K": 22, "600 K": 42, "900 K": 52}, "doping_at_that_power_factor_per_cm3": {"300 K": 3e+20, "600 K": 4e+20, "900 K": 7e+20}, "seebeck_coefficient_at_that_power_factor_microvolt_per_K": {"300 K": 124, "600 K": 153, "900 K": 148}, "overlap_of_these_bands_eV": 0.02}, "structure": {"cell": {"a": 8.416, "b": 8.862, "c": 12.253}, "sites": [["Ag", "8b", 0.25, 0.25, 0], ["Hg", "4a", 0, 0, 0.2178], ["Sn", "4a", 0, 0, 0.7135], ["Te", "8c", 0, 0.2448, 0.8508], ["S", "8d", 0.2366, 0, 0.5963]], "relaxed_in": "r²SCAN+rVV10", "starting_structure": "a calculated one from the Open Quantum Materials Database"}, "ground_state": {"method": "r²SCAN+rVV10", "program": "dft", "energy_above_hull_meV_per_atom": 80, "magnetic_order": "none"}, "notes_on_the_results": {"notes": ["The undoped crystal's own electrons and holes change the coefficient by 10 μV/K or more up to 10¹⁹ per cm³ at 300 K, up to 10²⁰ at 600 K and up to 10²⁰ at 900 K, and the second set's often at heavier doping and lower temperature too. Those values, of which some even have their sign reversed, hang on the overlap, and on giving electrons and holes the same relaxation time. r²SCAN can close a real gap. HSE06 gives these bands a gap of 0.29 eV.", "The bands have an overlap of 0.02 eV, against a gap or overlap of under 0.05 eV without spin–orbit coupling. A narrow gap or an overlap can change much with the method, and these results with it.", "Within 0.3 eV of their top, the valence bands have maxima at a point near k = (0, 0.08, 0) (2 valleys, in one spin–orbit branch), at a point near k = (1, 0.08, 0) (2 valleys, in one spin–orbit branch, 0.03 eV lower) and at a point near k = (0, 0.31, 0) (2 valleys, in one spin–orbit branch, 0.10 eV lower). Here k is in the reciprocal axes of the conventional cell. Valleys with a barrier of under 15 meV between them count as one. Where the coupling parts the spins, a valley that is named for a point may lie beside it.", "If the real crystal has a gap, even HSE06 may leave it too narrow or closed, since the structure was relaxed without one, which can move the bonds that set it.", "The undoped values hang on the overlap, and the coefficient above all on the assumption that electrons and holes have the same relaxation time.", "The values without an axis are for grains of all orientations side by side. It can conduct under 5% as well along b as it does at best, so the coefficient there is of little use, and a few carriers of the other sign can set it."]}, "run_times": {"this_property": ["r²SCAN single point, 2 runs (8 atoms): 10 s (45 k-points) and 29 s (400 k-points) on 4 vCPUs (AMD EPYC).", "r²SCAN single point with band energies, 2 runs (8 atoms, 200 k-points): 20 s (bands at 193 k-points) and 27 s (bands at 550 k-points) on 16 vCPUs (AMD EPYC).", "r²SCAN single point with band energies, 2 runs (8 atoms, 200 k-points): 17 s (bands at 15 k-points) and 23 s (bands at 8 k-points) on 4 vCPUs (AMD EPYC).", "r²SCAN+SOC single point with band energies, 4 runs (8 atoms, 245 k-points): from 34 s (bands at 36 k-points) to 78 s (bands at 254 k-points) on 16 vCPUs (AMD EPYC), summing to 3.3 min.", "BoltzTraP2, band interpolation and Boltzmann transport (8 atoms, 10 bands, 424 irreducible k-points): 20 s on 4 vCPUs (AMD EPYC).", "BoltzTraP2, band interpolation and search for valleys (8 atoms, 10 bands, 424 irreducible k-points): 16 s on 4 vCPUs (AMD EPYC).", "Together these used 74 vCPU-minutes."]}}